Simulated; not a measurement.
{"formula": "Cs2ZnP2Se6", "space_group": "P-1", "property": "band gap under pressure", "method": {"name": "r²SCAN+rVV10, from cells of slightly less and more volume with the shape and atoms relaxed, at 0 K", "program": "dft", "known_error": "In our tests of r²SCAN on nine mostly stiff crystals without moments, the gap's dE/d ln V was on average 1.0 eV from the measured one and its dE/dP 7 meV per GPa, though a soft crystal's error per GPa can be many times that."}, "notes": ["The remaining notes are on the crystal's structure and ground state.", "The gap in r²SCAN+rVV10 is typically 20 to 30% too narrow, by our tests."], "caution": "Some of these results are doubtful; see the notes after them.", "values": {"gap_slope_with_pressure_meV_per_GPa": -47.7, "gap_slope_with_log_volume_eV": 0.82, "least_direct_gap_slope_with_log_volume_eV": 0.95, "hydrostatic_bulk_modulus_GPa": 17.2}, "structure": {"cell": {"a": 7.676, "b": 7.634, "c": 12.689, "alpha": 104.26, "beta": 96.4, "gamma": 109.75}, "sites": [["Cs", "2i", 0.0971, 0.2593, 0.3997], ["Cs", "2i", 0.198, 0.4035, 0.1079], ["Zn", "2i", 0.452, 0.0329, 0.7513], ["P", "2i", 0.3474, 0.8918, 0.9712], ["P", "2i", 0.412, 0.8374, 0.4626], ["Se", "2i", 0.1338, 0.7767, 0.3711], ["Se", "2i", 0.2205, 0.0348, 0.8705], ["Se", "2i", 0.2432, 0.9041, 0.1278], ["Se", "2i", 0.3214, 0.6066, 0.8773], ["Se", "2i", 0.4083, 0.7245, 0.6075], ["Se", "2i", 0.4148, 0.2594, 0.6493]], "relaxed_in": "r²SCAN+rVV10", "starting_structure": "a calculated one from the Materials Cloud three-dimensional crystals database, as copied in the data set Massive Atomic Diversity"}, "ground_state": {"method": "r²SCAN+rVV10", "program": "dft", "energy_above_hull_meV_per_atom": 0, "band_gap_eV": 2.22, "magnetic_order": "none"}, "notes_on_the_results": {"notes": ["With 2% less and more volume (steps of 0.02 in ln V), and the shape and atoms relaxed, the pressure changes by +0.36 and −0.32 GPa, which is a bulk modulus of 17.2 GPa. Each 1% of volume changes a by 0.40%, b by 0.39% and c by 0.16%, and the angles too.", "The r²SCAN+rVV10 gap changes by −17 meV when squeezed and by +15 meV when stretched, so dE/d ln V is 0.82 eV and dE/dP is −47.7 meV per GPa.", "The least direct gap changes by −20 meV when squeezed and by +18 meV when stretched, so its dE/d ln V is 0.95 eV and its dE/dP is −55.4 meV per GPa.", "A slope of under 1 eV in the volume is within the method's error, so even its sign is unsure."]}, "run_times": {"this_property": ["r²SCAN+rVV10 relaxation in a fixed cell, 11 runs (22 atoms, 75 k-points): from 36 s (3 steps) to 3.0 min (5 steps) on 16 vCPUs, summing to 15 min.", "r²SCAN+rVV10 single point with band energies, 3 runs (22 atoms, 18 k-points, bands at 37 k-points): 16 to 33 s each on 16 vCPUs (Intel Xeon), summing to 66 s.", "Together these used 4.3 vCPU-hours."]}}